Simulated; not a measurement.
{"formula": "La12Fe6Bi", "space_group": "Im-3", "property": "relaxed structure and formation energy", "method": {"name": "r²SCAN", "program": "dft", "known_error": "On magnetic metals in our tests, it missed measured formation enthalpies by 0.08 eV per atom and volumes by 2% on average. Its competing phases and elements may have used any of our builds. Put on one zero, their energies agreed within 0.13 meV per atom in nine of ten, but about one magnetic run in fifty ended in another state."}, "notes": ["The values with spin–orbit coupling rest on a further run, with no atom moved and the spins started along c. All the others leave it out.", "The hull is built from a list of measured and predicted phases of these elements, in the same method. Most of those were relaxed by a learned potential and then loosely by DFT, which in a few left the potential's cell as it was.", "In our tests the cohesive energies of 22 transition metals missed by 0.4 eV per atom on average, and a compound carries its elements' errors in proportion.", "Without spin–orbit coupling, which lowers free atoms of Tl, Pb, Bi and Po, the cohesive energy is too high.", "The states at the Fermi level are averaged over about 0.1 eV.", "The formation energy is relative to double hcp La, ferromagnetic bcc Fe and rhombohedral Bi.", "Our list of phases has no other structure of this formula, so none was compared.", "r²SCAN puts the magnetic metals Cr, Fe and Co too low in energy beside many of their compounds, so one that has been made can seem unstable, most of all where that element is among its competing phases. In our tests, the formation energies of CoSb, Co₂P, Zr₂Co, HfCo₂, FeGe, FeSi and Cr₃Si lay about 0.1 to 0.2 eV per atom above measured ones, but those of Pt's alloys with Cr or Fe (CrPt₃, FePt, FePt₃ and Fe₃Pt) lay about as far below.", "A non-collinear magnetic order, of which none was calculated, may be lower.", "r²SCAN can give a metal moments that are too large, or that the real one lacks, and can choose the wrong order."], "caution": "Some of these results are doubtful; see the notes after them.", "values": {"formation_energy_eV_per_atom": 0.021, "energy_above_hull_meV_per_atom": 166, "cohesive_energy_eV_per_atom": 4.06, "band_gap_eV": 0.0, "states_at_fermi_level_per_eV_per_atom": 0.82, "unenhanced_sommerfeld_coefficient_mJ_per_K2_per_mol_of_atoms": 1.94, "density_g_per_cm3": 6.59, "volume_Å3_per_atom": 29.32, "magnetic_order": "ferrimagnetic", "kind_of_order_is_decided_in_this_method": false, "net_moment_μB_per_formula_unit": 2.47, "formation_energy_with_spin_orbit_eV_per_atom": 0.024, "band_gap_with_spin_orbit_eV": 0.0, "states_at_fermi_level_with_spin_orbit_per_eV_per_atom": 0.83, "dimensions_of_bonding": 3, "is_polar": false, "nearest_neighbours_Å": {"Fe–Fe": 2.24, "La–Fe": 2.86, "La–Bi": 3.76}, "neighbours": {"La": "3 Fe (1 at 2.86 and 2 at 3.09 Å), 10 La at 3.73 to 4.09 Å and 1 Bi at 3.76 Å [1 more Fe at 3.74 Å]", "Fe": "1 Fe at 2.24 Å and 6 La (2 at 2.86 and 4 at 3.09 Å)", "Bi": "12 La at 3.76 Å [icosahedron]"}, "lowest_mixture_of_other_formulas": [{"formula": "La", "share_of_atoms": 0.526}, {"formula": "Fe", "share_of_atoms": 0.316}, {"formula": "La2Bi", "space_group": "I4/mmm", "share_of_atoms": 0.158, "formation_energy_eV_per_atom": -0.917, "structure_is_from": "the Materials Project"}], "energy_above_that_mixture_meV_per_atom": 166}, "structure": {"cell": {"a": 10.367}, "sites": [["La", "24g", 0, 0.1971, 0.305], ["Fe", "12e", 0.1081, 0, 0.5], ["Bi", "2a", 0, 0, 0]], "relaxed_in": "r²SCAN", "before_relaxation": {"source": "a guess, made by putting other elements into a known structure and scaling its cell", "space_group": "Im-3", "cell": {"a": 10.256}, "sites": [["La", "24g", 0, 0.1825, 0.3129], ["Fe", "12e", 0.1242, 0, 0.5], ["Bi", "2a", 0, 0, 0]]}}, "notes_on_the_results": {"notes": ["DFT reaches this structure both by itself and after a learned potential has taken the relaxation's first steps. No distortion of lower symmetry was looked for, except any that an order of spins or orbitals brings, so the crystal may be unstable against one.", "The magnetic order is undecided, since the lowest states are too close to rank with confidence.", "In its magnetic order, a distortion strains the crystal by up to 2.1% and shifts atoms by up to 0.10 Å, which is averaged out in the structure that is given."]}, "run_times": {"relaxation_and_ground_state": ["The learned potential PET-OMat, first guess at the structure, which DFT may not use (19 atoms): 9 s on 4 vCPUs (AMD EPYC).", "r²SCAN single point, 4 runs (19 atoms): from 17 s (4×4×4 k-mesh, light settings) to 49 s (3×3×3 k-mesh, spin-polarised) on 4 vCPUs (Intel Xeon), summing to 2.2 min.", "r²SCAN single point, 15 runs (spin-polarised): from 15 s to 2.2 min (both of those: 38 atoms, 32 k-points, light settings) on 16 vCPUs, summing to 15 min.", "r²SCAN relaxation, 4 runs (spin-polarised): from 29 s (19 atoms, 3×3×3 k-mesh, 6 steps) to 2.5 min (38 atoms, 54 k-points, 6 steps) on 16 vCPUs, summing to 5.2 min.", "r²SCAN single point with band energies (19 atoms, 6×6×6 k-mesh, bands at 107 k-points, spin-polarised): 2.6 min on 16 vCPUs (Intel Xeon).", "r²SCAN single point with density of states (19 atoms, 32 k-points, 256-point k-mesh for the density of states, spin-polarised): 1.9 min on 16 vCPUs (Intel Xeon).", "r²SCAN+SOC single point with density of states (19 atoms, 32 k-points, 256-point k-mesh for the density of states): 4.2 min on 16 vCPUs (Intel Xeon).", "Together these used 8.0 vCPU-hours."]}}